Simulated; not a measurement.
{"formula": "CaRh2P2", "space_group": "I4/mmm", "property": "Raman spectrum", "method": {"name": "harmonic modes at Γ, from force constants by perturbation theory in r²SCAN", "program": "The DFT code, with our own scripts for the modes and their symmetries", "known_error": "In our tests on 8 metals, half of 23 measured Raman lines were met within 2.1%, but three were 13 to 15% off."}, "notes": ["Only a few kinds of bond are examined in naming a mode's motion, so it may also stretch others.", "The lines' areas aren't calculated.", "The k-points can move a metal's low modes far: in our tests a denser mesh raised one by half in one metal, and made a large imaginary one real in another.", "The remaining notes are on the crystal's structure and ground state.", "A real form can lie above another if it is made at high pressure or temperature. DFT can also misrank two forms, as r²SCAN puts rutile above anatase, and hcp Co above bcc."], "caution": "Some of these results are doubtful; see the notes after them.", "structure": {"cell": {"a": 4.009, "c": 9.684}, "sites": [["Ca", "2a", 0, 0, 0], ["Rh", "4d", 0, 0.5, 0.25], ["P", "4e", 0, 0, 0.3843]], "relaxed_in": "r²SCAN", "starting_structure": "a calculated one from the Materials Project"}, "values": {"lines_allowed_by_symmetry": 4, "strongest_line_cm-1": null, "strongest_line_percent_of_area": null, "strongest_line_efficiency_1e-9_per_cm_per_sr": null, "total_efficiency_1e-9_per_cm_per_sr": null, "lines": [{"frequency_cm-1": 91, "symmetry": "B1g", "kinetic_energy_and_motion": "Rh 100%"}, {"frequency_cm-1": 202, "symmetry": "Eg", "kinetic_energy_and_motion": "Rh 87%"}, {"frequency_cm-1": 295, "symmetry": "Eg", "kinetic_energy_and_motion": "P 87%; stretches Rh–P"}, {"frequency_cm-1": 403, "symmetry": "A1g", "kinetic_energy_and_motion": "P 100%; stretches P–P and Rh–P"}], "optical_modes_by_where_symmetry_allows_them": {"Raman": "A1g + B1g + 2Eg", "infrared": "2A2u + 2Eu"}}, "ground_state": {"method": "r²SCAN", "program": "dft", "energy_above_hull_meV_per_atom": 32, "magnetic_order": "none"}, "notes_on_the_results": {"notes": ["In r²SCAN the crystal has no gap, so any laser would be in resonance.", "A separate calculation of its harmonic spectrum, by frozen waves, found no imaginary mode at its own wavevectors.", "The remaining notes are on the crystal's structure and ground state.", "The crystal lies 32 meV per atom above another structure of this formula, one built by analogy with a form of CaIr₂P₂, in space group P3_221."]}, "run_times": {"this_property": ["r²SCAN DFPT Γ-point phonons with their ground state (5 atoms, 1,125 k-points): 1.8 min on 16 vCPUs (AMD EPYC)."]}}